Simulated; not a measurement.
{"formula": "Ba2Sr5Ca2", "space_group": "C2/m", "property": "Bader charges", "method": {"name": "r²SCAN, with Bader's analysis of the density", "program": "our DFT code", "known_error": "In our tests on over 100 crystals, our DFT code's and VASP's mean charges of an element differed by 0.01 e in the median, and by about 0.3 e at most, in perchlorates, where our DFT code's match a calculation with all the electrons."}, "notes": ["Sites are numbered by element in the order of the structure's list, and are given only where an element's atoms differ by 0.05 e or more.", "A Bader charge is not an oxidation state: in a salt it's usually smaller, and in an alloy it also counts how the atoms share the space.", "Our own script averages the atoms' charges, and gives any maximum of the density on a bond between two like atoms of a non-metal or metalloid to those atoms.", "Electrons between the atoms, as in an electride, count as an atom's unless the density has a maximum there."], "caution": "The crystal's structure or ground state is in some doubt; see the notes after the results.", "values": {"mean_charges_e": {"Ba": 0.46, "Sr": 0.03, "Ca": -0.53}, "charges_of_unlike_sites_e": {"Sr1": -0.17, "Sr2": 0.12, "Sr3": 0.04}, "mean_basin_volumes_Å3": {"Ba": 51.7, "Sr": 56.2, "Ca": 62.4}}, "structure": {"cell": {"a": 20.107, "b": 4.174, "c": 12.422, "beta": 102.39}, "sites": [["Ba", "4i", 0.4949, 0, 0.3162], ["Sr", "2a", 0, 0, 0], ["Sr", "4i", 0.1677, 0, 0.5552], ["Sr", "4i", 0.1763, 0, 0.2221], ["Ca", "4i", 0.1768, 0, 0.8921]], "relaxed_in": "r²SCAN", "starting_structure": "a calculated one from the Alexandria database"}, "ground_state": {"method": "r²SCAN", "program": "our DFT code", "energy_above_hull_meV_per_atom": 61, "magnetic_order": "antiferromagnetic"}, "notes_on_the_results": {"notes": ["The remaining notes are on the crystal's structure and ground state.", "Only some starts reach its moments, and DFT often gives such a metal moments that the real one lacks, so this one's may not be real."]}, "run_times": {"this_property": ["Our DFT code, r²SCAN single point with Bader charges (18 atoms, 96 k-points, spin-polarised): 69 min on 16 vCPUs (AMD EPYC)."]}}